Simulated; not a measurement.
{"formula": "MgPtAl5", "space_group": "P4/mmm", "property": "orbital make-up of the electronic states", "method": {"name": "r²SCAN, with Löwdin's projections of the states", "program": "our DFT code", "known_error": "In our tests on 61 crystals, our DFT code and VASP agreed within 0.05 eV on a centre and 1 point on a share nine times in ten, but another choice of orbitals often changes a share by 10 to 60% of itself, and typically moves a centre by 0.1 eV, or by 0.3 for an early metal's d and 0.7 for a metal's p."}, "notes": ["Our DFT code projects the states on free atoms' orbitals, made orthogonal by Löwdin's method, and our own script averages over energy, so counts and shares are approximate.", "A shell's centre is the mean energy of the middle 80% of its filled states, over all its element's atoms, and its marks are the means around their 10% and 90% points. Its count includes its share of the bonds, so a formally empty shell has one too.", "Energies are from the Fermi level, and states are counted down to −12 eV, or −17 for Al 3p. A shell may have gaps between its marks, so its centre is a mean and needn't be a level. Weight in a distant band can pull a mark far out, and the centre too.", "Densities of states are of both spins, and are converged to about 5%, except beside narrow peaks and in dips. Those at the Fermi level are averaged over about 0.1 eV, so beside a steep edge they take in its tail.", "The rest of the states lies in shells that aren't named, such as most elements' outer s, or in no orbital, as between the atoms. Most metals' empty p shells aren't projected on, so their neighbours' counts and shares take in part of that weight.", "These states are calculated without spin–orbit coupling, which would split Pt 5d."], "values": {"filled_shells": {"Pt 5d": {"electrons_per_atom": 9.0, "centre_eV": -5.1, "lower_mark_eV": -6.6, "upper_mark_eV": -3.0}, "Al 3p": {"electrons_per_atom": 2.3, "centre_eV": -4.06, "lower_mark_eV": -8.1, "upper_mark_eV": -0.9}}, "states_at_the_fermi_level_per_eV_per_atom": 0.3, "mean_states_per_eV_per_atom_in_ranges_from_the_fermi_level": {"−1.5 to 0 eV": 0.3, "−0.3 to 0 eV": 0.32, "0 to 0.3 eV": 0.32, "0 to 1.5 eV": 0.36}, "shares_at_the_fermi_level_percent": {"Al 3p": 58, "Pt 5d": 7, "the rest": 35}, "states_at_the_fermi_level_per_eV_per_atom_of_its_element": {"Pt 5d": 0.15, "Al 3p": 0.24}}, "structure": {"cell": {"a": 4.218, "c": 6.787}, "sites": [["Mg", "1a", 0, 0, 0], ["Pt", "1b", 0, 0, 0.5], ["Al", "1c", 0.5, 0.5, 0], ["Al", "4i", 0, 0.5, 0.2902]], "relaxed_in": "r²SCAN", "starting_structure": "a calculated one from the Alexandria database"}, "ground_state": {"method": "r²SCAN", "program": "our DFT code", "energy_above_hull_meV_per_atom": 68, "magnetic_order": "none"}, "notes_on_the_results": {"notes": ["Within 1.5 eV of the Fermi level the density of states, per eV and atom and averaged over about 0.1 eV, is highest (0.45) at +1.40 eV. Within 1.5 eV of the Fermi level it is lowest (0.27) at −1.40 eV."]}, "run_times": {"this_property": ["Our DFT code, r²SCAN single point with density of states (7 atoms, 486 k-points, 2,560-point k-mesh for the density of states): 29 s on 4 vCPUs (AMD EPYC)."]}}